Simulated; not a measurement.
{"formula": "Ba4PdTaO8", "space_group": "Cmmm", "property": "electronic permittivity and Born charges", "method": {"name": "HSE06 perturbation theory, with the ions held, on the structure from r²SCAN, in its magnetic order and averaged over that order's domains", "program": "dft", "known_error": "In our tests of HSE06 on 15 magnetic insulators, beside four in which it gave no value or didn't finish, the electronic permittivity was typically 6% from the measured one, and no crystal's mean error was much over 10%, except in two compounds of Eu, whose values were 20 and 51% too high, but no tested crystal had a moment on a 4d or 5d metal."}, "notes": ["The indices and the reflectance, at normal incidence, hold well below the gap and above the vibrations, and the polarisability is by Clausius and Mossotti's relation. A single permittivity is a mean over directions, and the single index and the reflectance follow from the mean electronic permittivity. The principal indices are listed lowest first, and the birefringence is their spread.", "Tensors have x along a and y in the plane of a and b, and a Born tensor is that of the atom at its site's listed position, with a row for each direction of the field. An element's sites are numbered in the structure's order.", "The structure's stability wasn't tested in HSE06.", "The values leave out spin–orbit coupling.", "The remaining notes are on the crystal's structure and ground state.", "r²SCAN can choose the wrong magnetic order, or give one to a crystal that really has none."], "caution": "Some of these results are doubtful; see the notes after them.", "structure": {"cell": {"a": 5.856, "b": 13.178, "c": 5.847}, "sites": [["Ba", "4i", 0, 0.3546, 0], ["Ba", "4j", 0, 0.1434, 0.5], ["Pd", "2a", 0, 0, 0], ["Ta", "2c", 0.5, 0, 0.5], ["O", "4i", 0, 0.1561, 0], ["O", "4j", 0, 0.3468, 0.5], ["O", "8o", 0.2615, 0, 0.2614]], "relaxed_in": "r²SCAN", "starting_structure": "a calculated one, made by putting other elements into a structure from the Materials Project or the Crystallography Open Database and relaxing it with the learned potential PET-OMat"}, "values": {"electronic_permittivity": 4.7, "refractive_index": 2.17, "principal_refractive_indices": [2.161, 2.171, 2.172], "birefringence": 0.01, "reflectance_below_the_gap": 0.136, "electronic_polarisability_Å3_per_formula_unit": 29.7, "electronic_permittivity_tensor": [[4.72, 0, 0], [0, 4.67, 0], [0, 0, 4.71]], "born_charges_e": [{"site": "Ba1", "mean": 2.78, "tensor": [[2.57, 0, 0], [0, 3.11, 0], [0, 0, 2.65]]}, {"site": "Ba2", "mean": 2.72, "tensor": [[2.67, 0, 0], [0, 2.88, 0], [0, 0, 2.6]]}, {"site": "Pd", "mean": 2.91, "tensor": [[2.98, 0, 0], [0, 2.79, 0], [0, 0, 2.96]]}, {"site": "Ta", "mean": 7.03, "tensor": [[7.68, 0, 0], [0, 5.8, 0], [0, 0, 7.61]]}, {"site": "O1", "mean": -2.36, "tensor": [[-1.75, 0, 0], [0, -3.57, 0], [0, 0, -1.75]]}, {"site": "O2", "mean": -2.66, "tensor": [[-2.04, 0, 0], [0, -3.89, 0], [0, 0, -2.06]]}, {"site": "O3", "mean": -2.72, "tensor": [[-3.39, 0, -1.43], [0, -1.41, 0], [-1.44, 0, -3.37]]}]}, "ground_state": {"method": "r²SCAN", "program": "dft", "energy_above_hull_meV_per_atom": 11, "magnetic_order": "antiferromagnetic"}, "notes_on_the_results": {"notes": ["Where the gap without exact exchange is narrow or closed, as it is here, HSE06's electronic permittivity can be far off.", "The remaining notes are on the crystal's structure and ground state.", "Without a U, the gap in r²SCAN of a compound with moments on an open d shell can be several times too narrow."]}, "run_times": {"this_property": ["HSE06 single point (28 atoms, 18 k-points, spin-polarised): 71 s on 16 vCPUs (AMD EPYC).", "HSE06 DFPT permittivity and Born charges with their ground state (28 atoms, 18 k-points, further k-points of its own for the field's response, spin-polarised): 19 min on 32 vCPUs (AMD EPYC).", "Together these used 11 vCPU-hours."]}}